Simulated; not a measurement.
{"property": "capture of carriers at a defect's level", "host": "fluorite CeO₂", "formula": "CeO2", "space_group": "Fm-3m", "defect": "Sc on a site of Ce", "symbol": "Sc_Ce", "level": "(+1/0)", "series": ["Capture at the levels of Sc_Ce in fluorite CeO₂", "Capture at the (+1/0) level of Sc_Ce in fluorite CeO₂, alone and with a neighbouring defect", "Capture at the (+1/0) level of defects on a site of Ce in fluorite CeO₂", "Capture at the (+1/0) level of Sc on a cation's site, in several hosts"], "method": "Every value is calculated by DFT, and not measured, in our plane-wave PAW DFT code. Each is under its method's name: the screened hybrid HSE06; DD-r²SCAN, which is r²SCAN with a share of 1/ε∞ = 0.146 of unscreened exact exchange; the middle-range hybrid HISS; or plain r²SCAN, whose gap is too narrow. The cell has 120 sites, on r²SCAN's lattice, with one mean-value k-point and smooth cutoffs centred on 510 eV (HSE06 and HISS) and 540 eV (DD-r²SCAN and r²SCAN). Each charge's start came from a search of many sites, shapes and spins in r²SCAN and HSE06, on an earlier build. HSE06 relaxed those starts. To find two states that a downhill path joins, one charge's structure is then given the other charge and relaxed. Each method relaxed both states at those spins, and followed each along the line through the minima, with closed shells kept unpolarised. Lower electronic states were searched for at both minima's structures, and not at the other points. The points take a looser SCF tolerance than the default, which moved a test's energy by under 0.2 meV. Where the carrier leaves its orbital on the defect, the difference of the two curves is extended as a straight line. Levels have Kumagai and Oba's correction (Phys. Rev. B 89, 195205), and count from that method's own band edges. The ions beyond the cell are added, as a second vibration that a point charge displaces, to the relaxation energies, Huang–Rhys factors, light, barriers and cross-sections. Cross-sections follow Alkauskas, Yan and Van de Walle (Phys. Rev. B 90, 075202), on each method's anharmonic curves. All take HSE06's electron–phonon coupling with the bands within 26 meV of the edge, uncorrected for the cell's charge, and a point charge's Sommerfeld factor at HSE06's harmonic mean mass. That analysis is by our own code. There is no spin–orbit coupling, dispersion term, vibrational entropy or narrowing of the gap by vibrations.", "lab_check": {"result": "This kind missed most of the marks that were set before it was compared with measurements. Only its levels passed. The figures are HSE06's, mostly for Si, Ge and GaN, and no gate oxide or silicon nitride was checked.", "levels": "Passed in HSE06 and DD-r²SCAN, and missed in the other two. 55 of 57 were found, and missed by 0.13 eV on average (10% of the gap), and by up to 0.67. DD-r²SCAN's missed by 0.13, HISS's by 0.18 and r²SCAN's by 0.28. Differences within a host missed by 0.14 eV, which is 90% of their mean size, though those over 0.2 eV had the right sign in 93% of pairs. The only three in oxides (Ga₂O₃ and ZnO) were all about 0.4 eV too shallow (34 to 71% of their depth). HSE06's gaps of GaN and AlN are 8% too narrow, and the other hybrids' 5 to 16% too wide. Oxides' gaps may be further off.", "relaxation_energies": "Missed. 20 were too large by 0.17 eV on average (53% of the measured mean), as an offset and not a factor, and the other hybrids' were larger still. In GaN about 0.07 eV of that comes from how the measured ones are defined. Changes within a host were good to 28%, and those over 0.1 eV had the right sign in 96% of pairs. Ten phonon energies were 37% too low, largely as they leave out the ions beyond the cell.", "light": "Missed. All 16 energies were too low, by 0.45 eV on average (17%; DD-r²SCAN's missed by 12% and HISS's by 11%) and by up to 1.3 in ZnO, though changes over 0.2 eV within a host all had the right sign. Ten widths in GaN were within 11% on average, but their order was unreliable.", "cross_sections": "Missed badly. 30 of 44 got a value. The 16 that release under three times their relaxation energy were off by a median factor of 10, and by up to 10⁵. The other 14 were off by a median factor of about 6,000, and by up to 10¹⁰ or more, nearly all too low, as were all 7 at attractive centres.", "barriers": "Missed. The cross-sections' own had a value for only 11, which missed by 0.02 eV on average, or as much as their size. Of the 16 classical barriers on the curves, 8 were under 0.1 eV, and the rest were 0.12 to 2.3 eV. So a high barrier or a small cross-section here doesn't show that the real capture is slow."}, "known_error": "A random sample, of 69 levels of 25 defects, was repeated in HSE06 in a cell about twice as large, at one k-point. In gaps over 2 eV the levels moved by 0.3% of the gap on average, the relaxation energies by 1.5% of their mean and the barriers by 5% of theirs. In narrower gaps those were 1.3%, 7% and 27%, the last mostly in a few cases. Cross-sections typically moved under twofold, but at worst by over 10⁵ (in Ge). By the later, fuller set of those repeats, about one in nine distances between the minima, and one in seven Huang–Rhys factors, moved by 10% or more. Searching 26 crossings in all coordinates changed their barriers by about 20% of their mean, and lowered 5 by over 0.1 eV. In a small cell, VASP's HSE06 repeated 172 sums of the two relaxation energies to 0.3% of their mean in the wider gaps, and to 0.5% in the narrower. In one more it ended in another electronic state, and was 55% higher. A barrier that rests on an extended curve is rough. Searching 61 defects again, with three times the random moves, found a lower state at 7 of their 183 stable charges (4%).", "definitions": "Q is the mass-weighted distance along the straight line from the higher charge's minimum (x = 0) to the lower's (x = 1). A charge's relaxation energy is its energy at the other's structure above its own minimum. Its phonon energy is from the cell's curvature along Q about that minimum, and its Huang–Rhys factor counts the phonons in its relaxation. A barrier on the curves is the least classical energy at which the two states meet, with the carrier at its band's edge. Tunnelling or a crossing off the line can make a real activation energy far lower, and a repulsive centre's field adds to it. Marcus's is (released − λ)²/4λ, for the mean relaxation energy λ, where the two are within twofold. A capture is inverted if it releases more than the final charge's relaxation energy. Light's energies are vertical ones, between the level and that band's edge. They're given where they lie in the gap and both charges keep the carrier on the defect, and don't show that it glows. A width is at half height, for a Gaussian. It takes one vibration along the line for all those in the cell, and so is narrower than they would give wherever soft and stiff ones both take part. A cross-section is for direct capture by many phonons alone, into one final structure, and is the coefficient over √(3kT/m), with the density-of-states mass. It leaves out capture through excited or hydrogen-like states, other vibrations, Auger capture and light, so a real one can be far larger. The carrier is taken to be in its band, though many oxides trap holes by themselves. A host's atom between the sites, with an empty site beside it, has sometimes just swung aside by about 1 Å, with its bonds whole. A small v is a vacancy.", "notes_with_values_in_HSE06_unless_they_name_another_method": ["Some of these results are doubtful; see the notes after them."], "band_gap_eV": {"HSE06": 3.63, "DD-r²SCAN": 3.6, "HISS": 4.27, "r²SCAN": 2.23}, "level_above_valence_band_eV": {"HSE06": 0.79, "DD-r²SCAN": 0.85, "HISS": 1.17, "r²SCAN": 0.18}, "distance_between_the_minima_u½Å": {"HSE06": 3.09, "DD-r²SCAN": 3.06, "HISS": 3.57, "r²SCAN": 2.88}, "longest_move_of_an_atom_Å": {"HSE06": 0.31, "DD-r²SCAN": 0.31, "HISS": 0.26, "r²SCAN": 0.32}, "part_of_each_relaxation_energy_from_ions_beyond_the_cell_eV": 0.2, "states": [{"charge": 1, "net_spin_μB": 2, "structure_in_HSE06": "One Sc lies 0.33 Å from an 8-fold site of Ce, with 8 O at 2.15 to 2.76 Å.", "relaxation_is_a_rough_one_from_an_extended_curve_in": "DD-r²SCAN and r²SCAN", "relaxation_energy_eV": {"HSE06": 0.87, "DD-r²SCAN": 0.95, "HISS": 1.01, "r²SCAN": 0.7}, "phonon_energy_meV": {"HSE06": 30, "DD-r²SCAN": 30, "HISS": 30, "r²SCAN": 25}, "Huang_Rhys_factor": {"HSE06": 26.0, "DD-r²SCAN": 28.0, "HISS": 30.0, "r²SCAN": 23.0}}, {"charge": 0, "net_spin_μB": 1, "structure_in_HSE06": "One Sc lies on an 8-fold site of Ce, with 8 O at 2.17 to 2.66 Å.", "relaxation_energy_eV": {"HSE06": 1.37, "DD-r²SCAN": 1.3, "HISS": 1.57, "r²SCAN": 0.97}, "phonon_energy_meV": {"HSE06": 33, "DD-r²SCAN": 32, "HISS": 31, "r²SCAN": 31}, "Huang_Rhys_factor": {"HSE06": 38.0, "DD-r²SCAN": 37.0, "HISS": 48.0, "r²SCAN": 28.0}}], "electron_capture": {"reaction": "Sc_Ce(+1) + e⁻ → Sc_Ce(0)", "centre": "attractive", "energy_released_eV": {"HSE06": 2.84, "DD-r²SCAN": 2.74, "HISS": 3.1, "r²SCAN": 2.06}, "barrier_rests_on_an_extended_curve_in": "HSE06, DD-r²SCAN, HISS and r²SCAN", "Marcus's_barrier_eV": {"HSE06": 0.66, "DD-r²SCAN": 0.59, "HISS": 0.63, "r²SCAN": 0.44}, "emitted_light_eV": {"HSE06": 1.48, "DD-r²SCAN": 1.45, "HISS": 1.53, "r²SCAN": 1.08}, "its_width_at_0_K_eV": {"HISS": 0.55}, "absorbed_light_that_frees_the_carrier_eV": {"HISS": 4.11}, "doubts_on_the_cross_section": "The coupling was taken at a minimum beyond the stretch over which the curves follow one orbital, so it may be another orbital's. An attractive centre often captures much faster through its hydrogen-like states.", "direct_multiphonon_cross_section_at_300_K_cm²": {"HSE06": 2.3e-20, "DD-r²SCAN": 2.7e-20, "HISS": 2.7e-20, "r²SCAN": 5.3e-19}, "its_range_among_the_hybrids_in_decades": 0.1, "in_HSE06": {"coupling_eV_per_u½Å": 0.0019, "coupling_taken_at": "Sc_Ce(0)", "Sommerfeld_factor_at_300_K": 9.8, "coefficient_at_300_K_cm³_per_s": 1.3e-13, "cross_section_cm²": {"150 K": 1.9e-21, "450 K": 1.7e-19}, "its_activation_energy_near_300_K_eV": 0.12}}, "hole_capture": {"reaction": "Sc_Ce(0) + h⁺ → Sc_Ce(+1)", "centre": "neutral", "energy_released_eV": {"HSE06": 0.79, "DD-r²SCAN": 0.85, "HISS": 1.17, "r²SCAN": 0.18}, "barrier_rests_on_an_extended_curve_in": "HSE06, DD-r²SCAN, HISS and r²SCAN", "barrier_on_the_curves_eV": {"HSE06": 0.01, "DD-r²SCAN": 0.0, "HISS": 0.01}, "Marcus's_barrier_eV": {"HSE06": 0.02, "DD-r²SCAN": 0.02, "HISS": 0.0, "r²SCAN": 0.13}, "emitted_light_eV": {"HISS": 0.16}, "absorbed_light_that_frees_the_carrier_eV": {"HSE06": 2.15, "DD-r²SCAN": 2.15, "HISS": 2.74, "r²SCAN": 1.15}, "doubts_on_the_cross_section": "The coupling was taken at a minimum beyond the stretch over which the curves follow one orbital, so it may be another orbital's.", "direct_multiphonon_cross_section_at_300_K_cm²": {"HSE06": 1.3e-14, "DD-r²SCAN": 1.9e-14, "HISS": 1.7e-14, "r²SCAN": 2e-16}, "its_range_among_the_hybrids_in_decades": 0.2, "in_HSE06": {"coupling_eV_per_u½Å": 0.028, "coupling_taken_at": "Sc_Ce(+1)", "Sommerfeld_factor_at_300_K": 1.0, "coefficient_at_300_K_cm³_per_s": 1.4e-07, "cross_section_cm²": {"150 K": 2e-14, "450 K": 1e-14}, "its_activation_energy_near_300_K_eV": -0.02}}, "agreement_between_methods": {"the_level_lies": {"in the gap's lower half": "HSE06, DD-r²SCAN, HISS and r²SCAN"}, "the_lower_barrier_on_the_curves_is": {"the hole's": "HSE06, DD-r²SCAN, HISS and r²SCAN"}, "the_electron's_capture_is": {"inverted": "HSE06, DD-r²SCAN, HISS and r²SCAN"}, "the_hole's_capture_is": {"not inverted": "HSE06, DD-r²SCAN and r²SCAN", "inverted": "HISS"}, "range_of_λ_among_the_hybrids_as_percent_of_its_mean": 15}, "atoms_in_HSE06": {"orbital_that_takes_the_carrier": "By Löwdin's projections at x = 0.5 and one k-point, which can make like atoms differ, it has 39% on O6 (mostly p) and 36% on O4 (mostly p), and 3% on the half of the atoms that is furthest from the defect.", "bonds_and_near_distances_that_change_most_Å_from_+1_to_0": ["O4–O6 2.19 → 2.72", "Ce2–O4 2.806 → 2.512", "Ce1–O6 2.537 → 2.293", "O6–O7 3.44 → 3.63", "Ce3–O6 2.478 → 2.307", "O6–Sc1 2.373 → 2.543", "Ce4–O4 2.507 → 2.341", "O7–Sc1 2.414 → 2.269"], "columns": "atom | place at x = 0, in Å from the defect's middle | move to x = 1, in Å | moments at x = 0 and 1, in μB | Bader charges likewise", "nearest_atoms": ["Sc1 | 0.00 0.00 0.00 | 0.01 0.03 0.09 | -0.01 0.00 | 2.19 2.21", "O1 | -1.35 -1.33 -1.01 | 0.01 0.01 0.01 | 0.00 0.00 | -1.30 -1.30", "O2 | 1.34 1.33 -1.04 | -0.01 0.00 0.00 | 0.00 0.00 | -1.29 -1.29", "O3 | 1.32 -1.35 -1.06 | -0.01 0.02 0.04 | 0.00 0.00 | -1.29 -1.29", "O4 | 0.99 1.02 1.64 | 0.11 0.28 0.00 | 0.80 0.44 | -0.85 -1.05", "O5 | -1.35 1.34 -1.05 | 0.00 0.00 0.01 | 0.00 0.00 | -1.29 -1.28", "O6 | 1.25 -1.15 1.65 | 0.10 -0.25 0.05 | 0.52 0.00 | -1.00 -1.27", "O7 | -1.18 1.28 1.67 | 0.08 -0.01 -0.04 | 0.52 0.47 | -0.99 -1.04", "O8 | -1.51 -1.47 1.78 | 0.04 0.03 -0.03 | 0.00 0.00 | -1.24 -1.25", "Ce1 | 2.71 -2.71 0.28 | -0.04 0.01 0.06 | 0.02 0.00 | 2.53 2.52", "Ce2 | 2.73 2.74 0.26 | -0.05 -0.01 0.04 | 0.01 0.01 | 2.52 2.52", "Ce3 | -0.08 -2.70 3.06 | 0.06 -0.01 -0.04 | 0.01 0.00 | 2.53 2.52", "Ce4 | -0.05 2.75 3.13 | 0.03 0.00 -0.03 | 0.00 -0.01 | 2.53 2.52", "O9 | 1.34 -3.93 1.68 | -0.01 -0.17 0.00 | 0.02 0.00 | -1.26 -1.26"]}, "curves_in_HSE06": {"columns": "x | Q in u½Å | the cell's energy in eV above its own minimum, of Sc_Ce(+1) | of Sc_Ce(0). Brackets mark a point that the curve leaves out, as one charge's electrons are changing their state there or before it, and a dash one that wasn't obtained.", "points": ["-1.34 | -4.14 | (1.558) | –", "-1.01 | -3.12 | 1.418 | –", "-0.71 | -2.19 | 0.638 | –", "-0.39 | -1.21 | 0.177 | (1.721)", "0.00 | 0.00 | 0.000 | (1.170)", "0.25 | 0.77 | 0.058 | 0.686", "0.50 | 1.55 | 0.217 | 0.306", "0.75 | 2.32 | 0.447 | 0.077", "1.00 | 3.09 | (0.677) | 0.000", "1.34 | 4.14 | (0.900) | 0.144", "1.69 | 5.22 | – | 0.609", "2.03 | 6.29 | – | 1.413", "2.38 | 7.37 | – | 2.616"]}, "host_crystal": {"primitive_cell_Å": ["2.7188 -2.7188 0.0000", "-2.7188 0.0000 -2.7188", "2.7188 2.7188 0.0000"], "supercell_matrix": [[4, 3, 2], [2, 3, -1], [-2, 2, 1]], "nearest_image_Å": 12.8, "means_over_directions_in_r²SCAN": {"optical_permittivity": 6.87, "static_permittivity": 28.2, "mean_longitudinal_optical_phonon_meV": 67}, "masses_of_one_band_and_valley_in_HSE06": {"electron": {"density_of_states": 4.2, "harmonic_mean": 2.9}, "hole": {"density_of_states": 1.3, "harmonic_mean": 1.3}}}, "notes_on_the_results": {"notes_with_values_in_HSE06_unless_they_name_another_method": ["The search for starts, in HSE06 or r²SCAN, met a state well under its own lowest Sc_Ce(+1), at this charge or another, in which the host had rearranged further or another defect had formed. That state wasn't taken as a start.", "In HSE06, DD-r²SCAN, HISS and r²SCAN the carrier changes its orbital on the defect between the minima. The curves keep to one orbital, so barriers beyond that change are less sure.", "With no defect, this host traps two holes in HSE06 as an O–O bond, and this level is little deeper than that, if at all. "]}, "run_times": ["HSE06 relaxation and search for lower electronic states in our DFT code, 3 runs (120 atoms): 37 to 46 s each on one H100.", "HSE06 in our DFT code: both charges' relaxations, the points of both curves, and the searches for lower electronic states (120 atoms): 279 s on one H100.", "HSE06 relaxation of the perfect supercell, and band edges in the primitive cell, in our DFT code (120 atoms): 16 s on one H100.", "HSE06 electron–phonon couplings with the band edges in our DFT code (120 atoms): 262 s on one H100.", "DD-r²SCAN in our DFT code: both charges' relaxations, the points of both curves, and the searches for lower electronic states (120 atoms): 306 s on one H100.", "DD-r²SCAN relaxation of the perfect supercell, and band edges in the primitive cell, in our DFT code (120 atoms): 19 s on one H100.", "HISS in our DFT code: both charges' relaxations, the points of both curves, and the searches for lower electronic states (120 atoms): 425 s on one H100.", "HISS relaxation of the perfect supercell, and band edges in the primitive cell, in our DFT code (120 atoms): 24 s on one H100.", "r²SCAN in our DFT code: both charges' relaxations, the points of both curves, and the searches for lower electronic states (120 atoms): 1,089 s on 32 vCPUs (AMD EPYC 9755).", "r²SCAN relaxation of the perfect supercell, and band edges in the primitive cell, in our DFT code (120 atoms): 23 s on 32 vCPUs (Intel Xeon)."]}